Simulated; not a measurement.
{"formula": "CaZrNi2", "space_group": "P4/mmm", "property": "optical response and colour of a metal", "method": {"name": "r²SCAN", "program": "dft", "known_error": "In our tests on 21 metals, its reflectance near 633 nm missed the measured one by 4 percentage points in the median, but by 19 to 28 in copper, TiN and AuAl₂, and in an earlier test by 38 in VN."}, "notes": ["The spectrum is that of independent particles, without local fields or spin–orbit coupling. The free electrons' damping isn't calculated, but taken as 0.1 eV. The transitions between bands are smeared by 0.1 eV, and their lifetimes, which would smooth peaks and dips, are left out.", "A reflectance is a flat surface's at normal incidence, and the colour is that of its mirror reflection in daylight. They and ε are means over polarisations. The film is free-standing and has that mean ε, and the sunlight is AM1.5G. The sphere is far smaller than the wavelength, and a value for a range is a mean over photon energy.", "The lowest plasmon is taken as the first energy at which ε₁ rises through zero with an ε₂ under 2, or under 5 if that zero is sharp. The strongest peak of energy loss can lie far higher. Over 8 eV ε₁ often grazes zero, so the plasmon can be many eV wide, and another zero could have counted. Its energy hasn't been tested against measurement."], "structure": {"cell": {"a": 3.268, "c": 6.853}, "sites": [["Ca", "1a", 0, 0, 0], ["Zr", "1b", 0, 0, 0.5], ["Ni", "2h", 0.5, 0.5, 0.3072]], "relaxed_in": "r²SCAN", "starting_structure": "a guess, made by putting other elements into a known structure and scaling its cell"}, "values": {"unscreened_plasma_energy_of_free_electrons_eV": 4.38, "least_unscreened_plasma_energy_over_polarisations_eV": 3.49, "polarisation_of_plasmon_and_onset": "across c", "lowest_plasmon_eV": 12.44, "interband_onset_eV": null, "reflectance_percent": {"450 nm": 42, "550 nm": 54, "633 nm": 55, "650 nm": 55}, "permittivity_at_633_nm": {"ε1": -2.0, "ε2": 16}, "interband_ε2": {"0.5 eV": 38, "0.75 eV": 49, "1 eV": 41, "1.25 eV": 23, "1.5 eV": 16, "2 eV": 15, "3 eV": 8.9, "5 eV": 9.7}, "plasmonic_quality_−ε1/ε2_at_633_nm": 0.13, "colour_CIELAB": {"L*": 78, "a*": -1, "b*": 11, "C*": 11}, "sunlight_absorbed_by_an_opaque_piece_percent": 42, "daylight_through_a_10_nm_film_percent": 32, "width_of_hyperbolic_range_eV": 0.0, "absorption_of_a_small_sphere_in_water_um2_per_um3": {"400 to 700 nm": 22, "700 to 1350 nm": 5.8}, "mean_interband_ε2_from_800_to_2500_nm": 34}, "ground_state": {"method": "r²SCAN", "program": "dft", "energy_above_hull_meV_per_atom": 102, "magnetic_order": "none"}, "notes_on_the_results": {"notes": ["The free electrons' plasma energy is 4.38 eV (4.8 across c and 3.5 along c). The plasmon is given for light polarised across c, where the crystal conducts best. That polarisation's ε₁ first rises through zero at 2.51 eV, but with an ε₂ of 10 that is too damped to count as a plasmon. The lowest zero that is sharp, or has little loss, is the plasmon at 12.44 eV.", "Up to 8 eV, the mean ε₂ of the transitions between bands has a local peak of 50 at 0.8 eV. For light polarised across c, the ε₂ of the transitions between bands is already over 1 at 0.3 eV, the lowest energy that is looked at, so no onset is given. A clear window, in which it stays under 1 just above the plasmon, is looked for only where the plasmon lies under 5 eV.", "At 633 nm, by axis, ε is −5.2 + 13i across c and 4.4 + 21i along c. Depending on the polarisation, it reflects 56% across c and 52% along c, a contrast of 4 points.", "The absorption of a small sphere of it in water has no strong, clear peak between 0.5 and 5 eV, but rises to 53 μm² per μm³ by 5 eV. The sphere's plasmon needs ε₁ near −3.5 and a small ε₂.", "From 0.61 eV to 2.13 eV, ε₁ is negative for one polarisation and positive for another, and that is the widest of several such stretches. But to count as hyperbolic it has to be larger in size than ε₂ in both, and no such range is 0.05 eV wide. Within that stretch it comes nearest at 1.72 eV, where ε is −7.8 + 14i across c and 7.3 + 17i along c."]}, "run_times": {"this_property": ["r²SCAN single point with independent-particle optics (4 atoms, 784 k-points, 196-point k-mesh for the optics, 74 bands, k·p interpolation between the k-points): 38 s on 4 vCPUs (AMD EPYC)."]}}